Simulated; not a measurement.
{"subject": "Diffusion of Cu along the Σ3 (112)[1-10] symmetric tilt boundary of Mo (bcc)", "series": ["Solutes and the host's own atoms diffusing along the Σ3 (112)[1-10] symmetric tilt boundary of Mo (bcc), in which the moving element changes", "Diffusion of Cu along grain boundaries of Mo (bcc), in which the boundary changes", "Diffusion of Cu along the Σ3 (112)[1-10] symmetric tilt boundary of metals, in which the host changes"], "method": "Plane-wave PAW r²SCAN, at a cutoff of 450 eV, with no spin–orbit coupling, zero-point energy, tunnelling or entropy. The periodic cell has 120 sites and one defect, 8.9 Å from its images. Its size is fixed, as are the atoms at its second boundary, 12.9 Å away. The perfect crystal's cell has 128 sites, and meshes that are about as dense. A learned potential proposed the defect's forms and the hops between them, some of several atoms at once, within about 4.5 Å of the boundary. An optimiser of ours then relaxed on r²SCAN's forces the forms that might be lowest, and the forms and saddles of the lowest routes, aiming at 0.03 eV/Å, on 6 k-points and with a Gaussian smearing of 0.25 eV. Those runs had no spin. It passed by those of the host's hops that the potential, corrected by the case's DFT results, put about 0.3 eV or more under their route's top. Hops in which atoms pass from site to site in a ring round the cell were left out. Each relaxed hop was traced from end to end, in steps that move no atom by more than about 1 Å, so a short one may have no points but its ends and its top. No frequencies were calculated. Each energy is a single point on 30 k-points, with a search for lower electronic states, extrapolated from a smearing of 0.15 eV. There the program solves a few k-points and interpolates to the rest, and the search's trials take a coarser mesh. The other methods are such single points on r²SCAN's deciding structures, on 30 k-points, scaled to their own volume of Mo: PBEsol (360 eV, lengths × 0.9932) and RPBE (360 eV, lengths × 1.008). Lengths, charges and moments are r²SCAN's. A route is a chain of hops that carries Cu on without end, at least partly along the named direction, and its migration barrier is its highest point over that defect's lowest form. A guest and its vacancy or extra atom travel together, within about half the cell's width, so routes on which they part are left out. Each activation energy counts from the lowest state in its own cell, so where the boundary binds the mover it can have a higher one than the crystal and still carry more. An activation energy adds the cost of forming that defect from the lowest state of Cu in the same cell, with the host's atoms taken from or given to the perfect crystal.", "known_errors": "In random cases without a gap, a second search, twice as hard and on another potential, changed the easiest direction's value by 0.03 eV on average (2% of the mean value), and by over 0.1 eV in 4 of 32, and the other direction's by 0.02 eV on average (1% of the mean value), and by over 0.1 eV in 3 of 32. In tests, mostly of metals' grain boundaries, a new search in a cell of about twice the area changed the easiest direction's value by 0.15 eV on average (8% of the mean value), and by over 0.1 eV in 7 of 12, and the other direction's by 0.13 eV on average (6% of the mean value), and by over 0.1 eV in 3 of 11. One ordered boundary or interface at 0 K isn't a real one, which is more disordered and has many routes.", "lab_check": "This sort missed its lab check, of activation energies in metals. Differences between guests in one metal were off by 0.41 eV, or 148% of their measured size. Differences between metals' self-diffusion were off by 0.50 eV, or 54% of their measured size. Most guests' measurements are of the triple product, which includes segregation, and were compared with the route's top over the guest in the perfect crystal. The median of three of our higher-energy boundaries stood for a polycrystal. Each was taken in its easiest direction, though a real polycrystal needs the harder ones too.", "clean_boundary": {"method": "r²SCAN", "crystal": "bcc", "sigma": 3, "disorientation_deg": 60.0, "energy_J_m2": 0.627, "excess_volume_A": 0.07, "work_of_separation_J_m2": 5.64, "roomiest_hole_radius_A": 1.95, "roomiest_hole_radius_in_the_bulk_A": 1.76, "repeat_in_coincidence_cells": 1, "found_by": "A search of 3,682 trials on interatomic potentials, ranked by the learned PET-MAD, varied the grains' slide, the boundary's number of atoms and its repeat, at the crystal's composition. r²SCAN relaxed the lowest candidates, and this is the lowest of those that ended soundly, or the simplest that ties with it."}, "doubts": ["Some of these results are doubtful; see the notes after them."], "in_the_perfect_crystal": [{"defect": "Cu on a site", "searched": {"PET-MAD": {"starts": 5, "forms": 1}, "r²SCAN": {"forms": 1}}, "forms": [{"form": "A", "Cu": {"neighbours_A": {"Mo": [2.74, 2.74, 2.75, 2.75, 2.75, 2.75, 2.75, 2.75, 3.1, 3.1, 3.1, 3.1, 3.1, 3.1]}, "next_atom_beyond_those_A": 4.45, "Voronoi_volume_A3": 15.7, "from_the_nearest_Mo_site_A": 0.0, "Bader_charge_e": -0.36}, "over_the_lowest_form_eV": {"r²SCAN": 0.0}}], "lowest_form_over_the_lowest_state_of_Cu_here_eV": {"r²SCAN": 0.0, "PBEsol": 0.0, "RPBE": 0.0}}, {"defect": "Cu in place of Mo, with one Mo vacancy", "searched": {"PET-MAD": {"starts": 25, "forms": 7, "paths": 16}, "r²SCAN": {"forms": 2, "paths": 2, "further_tops_looked_at": 1}}, "forms": [{"form": "A", "Cu": {"neighbours_A": {"Mo": [2.71, 2.71, 2.71, 2.76, 2.76, 2.76, 2.85, 3.02, 3.02, 3.02, 3.17, 3.17, 3.17]}, "next_atom_beyond_those_A": 4.34, "Voronoi_volume_A3": 17.2, "from_the_nearest_Mo_site_A": 0.11, "Bader_charge_e": -0.36}, "emptiest_Mo_site_before_it_was_emptied": {"neighbours_A": {"Mo": [2.73, 2.73, 2.73, 2.73, 2.73, 2.73, 2.73, 2.73, 3.15, 3.15, 3.15, 3.15, 3.15, 3.15]}, "next_atom_beyond_those_A": 4.46, "Voronoi_volume_A3": 15.6}, "nearest_atom_to_that_site_now_A": 2.61, "Cu_to_that_A": 2.61, "over_the_lowest_form_eV": {"r²SCAN": 0.0}}, {"form": "B", "Cu": {"neighbours_A": {"Mo": [2.73, 2.73, 2.73, 2.73, 2.74, 2.74, 2.74, 2.75, 3.09, 3.09, 3.09, 3.09, 3.11]}, "next_atom_beyond_those_A": 4.43, "Voronoi_volume_A3": 15.9, "from_the_nearest_Mo_site_A": 0.0, "Bader_charge_e": -0.45}, "emptiest_Mo_site_before_it_was_emptied": {"neighbours_A": {"Mo": [2.73, 2.73, 2.73, 2.73, 2.73, 2.73, 2.73, 2.73, 3.15, 3.15, 3.15, 3.15, 3.15, 3.15]}, "next_atom_beyond_those_A": 4.46, "Voronoi_volume_A3": 15.6}, "nearest_atom_to_that_site_now_A": 2.71, "Cu_to_that_A": 3.15, "over_the_lowest_form_eV": {"r²SCAN": 0.34}}], "lowest_form_over_the_lowest_state_of_Cu_here_eV": {"r²SCAN": 2.88, "PBEsol": 2.83, "RPBE": 2.59}, "main_hops": [{"hop": 1, "between_forms": ["A", "A"], "atoms_that_move_A": [["Cu", 2.5]], "Cu_at_the_top": {"neighbours_A": {"Mo": [2.63, 2.63, 2.63, 2.63, 2.63, 2.63]}, "next_atom_beyond_those_A": 3.38, "Voronoi_volume_A3": 19.0, "Bader_charge_e": -0.28}, "top_over_its_two_ends_eV": {"r²SCAN": [0.58, 0.58]}, "top_over_the_lowest_form_eV": {"r²SCAN": 0.58}}, {"hop": 2, "between_forms": ["A", "B"], "atoms_that_move_A": [["Mo", 2.65]], "Mo_at_the_top": {"neighbours_A": {"Mo": [2.6, 2.61, 2.71, 2.71, 2.71], "Cu": [2.65]}, "next_atom_beyond_those_A": 3.18, "Voronoi_volume_A3": 19.1, "Bader_charge_e": 0.17}, "top_over_its_two_ends_eV": {"r²SCAN": [1.35, 1.01]}, "top_over_the_lowest_form_eV": {"r²SCAN": 1.35}}], "lowest_route_in_any_direction": {"hops_in_a_repeat": 5, "repeat_A": 2.74, "highest_hop": 2, "migration_barrier_eV": {"r²SCAN": 1.35, "PBEsol": 1.23, "RPBE": 1.21}}}, {"defect": "Cu as an interstitial, or on a site beside an interstitial Mo atom", "searched": {"PET-MAD": {"starts": 68, "forms": 6, "paths": 140}, "r²SCAN": {"forms": 2, "paths": 15, "further_tops_looked_at": 6}}, "forms": [{"form": "A", "Cu": {"neighbours_A": {"Mo": [2.21, 2.22, 2.22, 2.22, 2.8, 2.82, 2.82, 2.83]}, "next_atom_beyond_those_A": 3.63, "Voronoi_volume_A3": 12.6, "from_the_nearest_Mo_site_A": 1.75, "Bader_charge_e": -0.69}, "over_the_lowest_form_eV": {"r²SCAN": 0.0}}], "lowest_form_over_the_lowest_state_of_Cu_here_eV": {"r²SCAN": 5.48, "PBEsol": 5.53, "RPBE": 5.32}, "main_hops": [{"hop": 1, "between_forms": ["A", "A"], "atoms_that_move_A": [["Cu", 4.04]], "Cu_at_the_top": {"neighbours_A": {"Mo": [2.17, 2.19, 2.23, 2.43, 2.43, 2.74]}, "next_atom_beyond_those_A": 3.13, "Voronoi_volume_A3": 12.7, "Bader_charge_e": -0.72}, "top_over_its_two_ends_eV": {"r²SCAN": [0.13, 0.13]}, "top_over_the_lowest_form_eV": {"r²SCAN": 0.13}}], "lowest_route_in_any_direction": {"hops_in_a_repeat": 2, "repeat_A": 6.3, "highest_hop": 1, "migration_barrier_eV": {"r²SCAN": 0.13, "PBEsol": 0.13, "RPBE": 0.13}}}], "at_the_boundary": [{"defect": "Cu on a site", "searched": {"PET-MAD": {"starts": 20, "forms": 4}, "r²SCAN": {"forms": 3}}, "forms": [{"form": "A", "Cu": {"height_A": 1.4, "neighbours_A": {"Mo": [2.67, 2.69, 2.69, 2.7, 2.73, 2.74, 2.81, 2.81, 3.01, 3.09, 3.09, 3.12, 3.12]}, "next_atom_beyond_those_A": 3.84, "Voronoi_volume_A3": 15.6, "from_the_nearest_Mo_site_A": 0.06, "Bader_charge_e": -0.41}, "over_the_lowest_form_eV": {"r²SCAN": 0.0}}], "lowest_form_over_the_lowest_state_of_Cu_here_eV": {"r²SCAN": 0.0, "PBEsol": 0.0, "RPBE": 0.0}}, {"defect": "Cu in place of Mo, with one Mo vacancy", "searched": {"PET-MAD": {"starts": 111, "forms": 88, "paths": 227}, "r²SCAN": {"forms": 13, "paths": 9, "further_tops_looked_at": 1}}, "forms": [{"form": "A", "Cu": {"height_A": 1.35, "neighbours_A": {"Mo": [2.63, 2.65, 2.65, 2.76, 2.82, 2.83, 2.91, 2.94, 2.98, 2.98, 3.25, 3.25]}, "next_atom_beyond_those_A": 3.59, "Voronoi_volume_A3": 17.4, "from_the_nearest_Mo_site_A": 0.24, "Bader_charge_e": -0.38}, "emptiest_Mo_site_before_it_was_emptied": {"height_A": 1.36, "neighbours_A": {"Mo": [2.69, 2.71, 2.71, 2.72, 2.73, 2.73, 2.77, 2.77, 3.13, 3.14, 3.14, 3.17, 3.17]}, "next_atom_beyond_those_A": 3.85, "Voronoi_volume_A3": 15.9}, "nearest_atom_to_that_site_now_A": 2.49, "Cu_to_that_A": 2.49, "over_the_lowest_form_eV": {"r²SCAN": 0.0}}, {"form": "B", "Cu": {"height_A": 1.4, "neighbours_A": {"Mo": [2.65, 2.68, 2.69, 2.69, 2.76, 2.8, 2.8, 2.8, 2.97, 3.09, 3.1, 3.11, 3.11]}, "next_atom_beyond_those_A": 3.85, "Voronoi_volume_A3": 15.6, "from_the_nearest_Mo_site_A": 0.06, "Bader_charge_e": -0.39}, "emptiest_Mo_site_before_it_was_emptied": {"height_A": 1.36, "neighbours_A": {"Mo": [2.69, 2.71, 2.71, 2.72, 2.73, 2.73, 2.77, 2.77, 3.13, 3.14, 3.14, 3.17, 3.17]}, "next_atom_beyond_those_A": 3.85, "Voronoi_volume_A3": 15.9}, "nearest_atom_to_that_site_now_A": 2.53, "Cu_to_that_A": 4.45, "over_the_lowest_form_eV": {"r²SCAN": 0.05}}, {"form": "C", "Cu": {"height_A": 1.39, "neighbours_A": {"Mo": [2.67, 2.67, 2.69, 2.69, 2.72, 2.73, 2.8, 2.8, 3.01, 3.09, 3.09, 3.14, 3.14]}, "next_atom_beyond_those_A": 3.88, "Voronoi_volume_A3": 15.6, "from_the_nearest_Mo_site_A": 0.06, "Bader_charge_e": -0.42}, "emptiest_Mo_site_before_it_was_emptied": {"height_A": 1.36, "neighbours_A": {"Mo": [2.69, 2.71, 2.71, 2.72, 2.73, 2.73, 2.77, 2.77, 3.13, 3.14, 3.14, 3.17, 3.17]}, "next_atom_beyond_those_A": 3.85, "Voronoi_volume_A3": 15.9}, "nearest_atom_to_that_site_now_A": 2.53, "Cu_to_that_A": 5.92, "over_the_lowest_form_eV": {"r²SCAN": 0.08}}, {"form": "D", "Cu": {"height_A": 1.38, "neighbours_A": {"Mo": [2.66, 2.67, 2.7, 2.71, 2.77, 2.77, 2.79, 3.03, 3.03, 3.07, 3.17, 3.17]}, "next_atom_beyond_those_A": 3.75, "Voronoi_volume_A3": 17.3, "from_the_nearest_Mo_site_A": 0.05, "Bader_charge_e": -0.38}, "emptiest_Mo_site_before_it_was_emptied": {"height_A": 1.36, "neighbours_A": {"Mo": [2.69, 2.71, 2.71, 2.72, 2.73, 2.73, 2.77, 2.77, 3.13, 3.14, 3.14, 3.17, 3.17]}, "next_atom_beyond_those_A": 3.85, "Voronoi_volume_A3": 15.9}, "nearest_atom_to_that_site_now_A": 2.58, "Cu_to_that_A": 2.69, "over_the_lowest_form_eV": {"r²SCAN": 0.08}}, {"form": "E", "Cu": {"height_A": 1.37, "neighbours_A": {"Mo": [2.65, 2.68, 2.68, 2.71, 2.73, 2.78, 2.81, 2.81, 2.98, 3.07, 3.07, 3.12, 3.12]}, "next_atom_beyond_those_A": 3.93, "Voronoi_volume_A3": 15.6, "from_the_nearest_Mo_site_A": 0.09, "Bader_charge_e": -0.45}, "emptiest_Mo_site_before_it_was_emptied": {"height_A": 1.36, "neighbours_A": {"Mo": [2.69, 2.71, 2.71, 2.72, 2.73, 2.73, 2.77, 2.77, 3.13, 3.14, 3.14, 3.17, 3.17]}, "next_atom_beyond_those_A": 3.85, "Voronoi_volume_A3": 15.9}, "nearest_atom_to_that_site_now_A": 2.57, "Cu_to_that_A": 3.79, "over_the_lowest_form_eV": {"r²SCAN": 0.12}}, {"form": "F", "Cu": {"height_A": 2.55, "neighbours_A": {"Mo": [2.71, 2.72, 2.74, 2.74, 2.74, 2.75, 2.86, 2.97, 3.01, 3.06, 3.16, 3.17, 3.18]}, "next_atom_beyond_those_A": 4.3, "Voronoi_volume_A3": 17.2, "from_the_nearest_Mo_site_A": 0.12, "Bader_charge_e": -0.36}, "emptiest_Mo_site_before_it_was_emptied": {"height_A": 1.36, "neighbours_A": {"Mo": [2.69, 2.71, 2.71, 2.72, 2.73, 2.73, 2.77, 2.77, 3.13, 3.14, 3.14, 3.17, 3.17]}, "next_atom_beyond_those_A": 3.85, "Voronoi_volume_A3": 15.9}, "nearest_atom_to_that_site_now_A": 2.56, "Cu_to_that_A": 2.59, "over_the_lowest_form_eV": {"r²SCAN": 0.23}}, {"form": "G", "Cu": {"height_A": 1.44, "neighbours_A": {"Mo": [2.67, 2.69, 2.71, 2.73, 2.74, 2.79, 2.92, 2.94, 2.99, 3.0, 3.18, 3.18]}, "next_atom_beyond_those_A": 3.8, "Voronoi_volume_A3": 17.3, "from_the_nearest_Mo_site_A": 0.17, "Bader_charge_e": -0.4}, "emptiest_Mo_site_before_it_was_emptied": {"height_A": 2.61, "neighbours_A": {"Mo": [2.71, 2.71, 2.72, 2.73, 2.73, 2.73, 2.73, 2.76, 3.14, 3.14, 3.14, 3.14, 3.15, 3.19]}, "next_atom_beyond_those_A": 4.44, "Voronoi_volume_A3": 15.6}, "nearest_atom_to_that_site_now_A": 2.55, "Cu_to_that_A": 2.55, "over_the_lowest_form_eV": {"r²SCAN": 0.27}}, {"form": "H", "Cu": {"height_A": 1.27, "neighbours_A": {"Mo": [2.7, 2.72, 2.72, 2.76, 2.76, 2.79, 2.79, 3.05, 3.06, 3.08, 3.16, 3.16]}, "next_atom_beyond_those_A": 3.67, "Voronoi_volume_A3": 17.8, "from_the_nearest_Mo_site_A": 0.14, "Bader_charge_e": -0.37}, "emptiest_Mo_site_before_it_was_emptied": {"height_A": 1.36, "neighbours_A": {"Mo": [2.69, 2.71, 2.71, 2.72, 2.73, 2.73, 2.77, 2.77, 3.13, 3.14, 3.14, 3.17, 3.17]}, "next_atom_beyond_those_A": 3.85, "Voronoi_volume_A3": 15.9}, "nearest_atom_to_that_site_now_A": 2.62, "Cu_to_that_A": 2.62, "over_the_lowest_form_eV": {"r²SCAN": 0.36}}, {"form": "I", "Cu": {"height_A": 2.63, "neighbours_A": {"Mo": [2.71, 2.71, 2.72, 2.72, 2.73, 2.75, 2.75, 2.76, 3.04, 3.07, 3.07, 3.1, 3.17]}, "next_atom_beyond_those_A": 4.41, "Voronoi_volume_A3": 15.7, "from_the_nearest_Mo_site_A": 0.05, "Bader_charge_e": -0.46}, "emptiest_Mo_site_before_it_was_emptied": {"height_A": 1.36, "neighbours_A": {"Mo": [2.69, 2.71, 2.71, 2.72, 2.73, 2.73, 2.77, 2.77, 3.13, 3.14, 3.14, 3.17, 3.17]}, "next_atom_beyond_those_A": 3.85, "Voronoi_volume_A3": 15.9}, "nearest_atom_to_that_site_now_A": 2.54, "Cu_to_that_A": 3.17, "over_the_lowest_form_eV": {"r²SCAN": 0.53}}, {"form": "J", "Cu": {"height_A": 2.63, "neighbours_A": {"Mo": [2.7, 2.71, 2.73, 2.74, 2.74, 2.75, 2.87, 2.97, 2.98, 3.0, 3.16, 3.16, 3.27]}, "next_atom_beyond_those_A": 4.33, "Voronoi_volume_A3": 17.0, "from_the_nearest_Mo_site_A": 0.15, "Bader_charge_e": -0.37}, "emptiest_Mo_site_before_it_was_emptied": {"height_A": 2.61, "neighbours_A": {"Mo": [2.71, 2.71, 2.72, 2.73, 2.73, 2.73, 2.73, 2.76, 3.14, 3.14, 3.14, 3.14, 3.15, 3.19]}, "next_atom_beyond_those_A": 4.44, "Voronoi_volume_A3": 15.6}, "nearest_atom_to_that_site_now_A": 2.58, "Cu_to_that_A": 2.58, "over_the_lowest_form_eV": {"r²SCAN": 0.55}}], "lowest_form_over_the_lowest_state_of_Cu_here_eV": {"r²SCAN": 2.6, "PBEsol": 2.6, "RPBE": 2.36}, "main_hops": [{"hop": 1, "between_forms": ["A", "D"], "atoms_that_move_A": [["Cu", 2.45]], "Cu_at_the_top": {"height_A": 1.25, "neighbours_A": {"Mo": [2.61, 2.61, 2.64, 2.69, 2.69, 2.75, 2.91]}, "next_atom_beyond_those_A": 3.23, "Voronoi_volume_A3": 18.7, "Bader_charge_e": -0.32}, "top_over_its_two_ends_eV": {"r²SCAN": [0.34, 0.26]}, "top_over_the_lowest_form_eV": {"r²SCAN": 0.34}}, {"hop": 2, "between_forms": ["F", "G"], "atoms_that_move_A": [["Cu", 2.43]], "Cu_at_the_top": {"height_A": 1.94, "neighbours_A": {"Mo": [2.62, 2.64, 2.64, 2.64, 2.65, 2.66]}, "next_atom_beyond_those_A": 3.27, "Voronoi_volume_A3": 18.8, "Bader_charge_e": -0.3}, "top_over_its_two_ends_eV": {"r²SCAN": [0.54, 0.5]}, "top_over_the_lowest_form_eV": {"r²SCAN": 0.77}}, {"hop": 3, "between_forms": ["D", "one that isn't listed"], "atoms_that_move_A": [["Mo", 2.52]], "Mo_at_the_top": {"height_A": 2.04, "neighbours_A": {"Mo": [2.58, 2.65, 2.69, 2.72, 2.74], "Cu": [2.7]}, "next_atom_beyond_those_A": 3.19, "Voronoi_volume_A3": 19.1, "Bader_charge_e": 0.16}, "top_over_the_lowest_form_eV": {"r²SCAN": 1.36}}, {"hop": 4, "between_forms": ["H", "E"], "atoms_that_move_A": [["Mo", 2.66]], "Mo_at_the_top": {"height_A": 1.31, "neighbours_A": {"Mo": [2.63, 2.63, 2.63, 2.75, 2.75, 2.88, 3.12, 3.12], "Cu": [2.94]}, "next_atom_beyond_those_A": 3.61, "Voronoi_volume_A3": 18.9, "Bader_charge_e": 0.11}, "top_over_its_two_ends_eV": {"r²SCAN": [1.05, 1.3]}, "top_over_the_lowest_form_eV": {"r²SCAN": 1.42}}, {"hop": 5, "between_forms": ["I", "J"], "atoms_that_move_A": [["Mo", 2.57]], "Mo_at_the_top": {"height_A": 1.84, "neighbours_A": {"Mo": [2.59, 2.65, 2.71, 2.72, 2.74], "Cu": [2.65]}, "next_atom_beyond_those_A": 3.03, "Voronoi_volume_A3": 18.8, "Bader_charge_e": 0.13}, "top_over_its_two_ends_eV": {"r²SCAN": [0.91, 0.89]}, "top_over_the_lowest_form_eV": {"r²SCAN": 1.44}}], "lowest_route_along_[1-10]": {"hops_in_a_repeat": 10, "repeat_A": {"[1-10]": 4.46, "[11-1]": 0.0}, "highest_hop": 5, "migration_barrier_eV": {"r²SCAN": 1.44, "PBEsol": 1.32, "RPBE": 1.31}}, "lowest_route_along_[11-1]": {"hops_in_a_repeat": 5, "repeat_A": {"[1-10]": 0.0, "[11-1]": 2.73}, "highest_hop": 4, "migration_barrier_eV": {"r²SCAN": 1.42, "PBEsol": 1.32, "RPBE": 1.26}}}, {"defect": "Cu as an interstitial, or on a site beside an interstitial Mo atom", "searched": {"PET-MAD": {"starts": 123, "forms": 29, "paths": 512}, "r²SCAN": {"forms": 8, "paths": 7, "further_tops_looked_at": 39}}, "forms": [{"form": "A", "Cu": {"height_A": 1.33, "neighbours_A": {"Mo": [2.21, 2.23]}, "next_atom_beyond_those_A": 2.58, "Voronoi_volume_A3": 13.4, "from_the_nearest_Mo_site_A": 0.87, "Bader_charge_e": -0.62}, "Mo_atom_farthest_off_a_site": {"height_A": 1.22, "neighbours_A": {"Cu": [2.21], "Mo": [2.34]}, "next_atom_beyond_those_A": 2.64, "Voronoi_volume_A3": 14.1, "from_the_nearest_Mo_site_A": 1.34}, "Cu_to_that_A": 2.21, "host_atoms_well_off_their_sites": 2, "over_the_lowest_form_eV": {"r²SCAN": 0.0}}, {"form": "B", "Cu": {"height_A": 2.5, "neighbours_A": {"Mo": [2.21, 2.23]}, "next_atom_beyond_those_A": 2.58, "Voronoi_volume_A3": 13.4, "from_the_nearest_Mo_site_A": 0.97, "Bader_charge_e": -0.61}, "Mo_atom_farthest_off_a_site": {"height_A": 2.5, "neighbours_A": {"Cu": [2.23], "Mo": [2.41]}, "next_atom_beyond_those_A": 2.66, "Voronoi_volume_A3": 14.4, "from_the_nearest_Mo_site_A": 1.28}, "Cu_to_that_A": 2.23, "host_atoms_well_off_their_sites": 8, "over_the_lowest_form_eV": {"r²SCAN": 0.06}}, {"form": "C", "Cu": {"height_A": 0.0, "neighbours_A": {"Mo": [2.22, 2.27, 2.27, 2.41, 2.41, 2.6]}, "next_atom_beyond_those_A": 2.93, "Voronoi_volume_A3": 12.3, "from_the_nearest_Mo_site_A": 1.63, "Bader_charge_e": -0.79}, "over_the_lowest_form_eV": {"r²SCAN": 0.25}}, {"form": "D", "Cu": {"height_A": 0.06, "neighbours_A": {"Mo": [2.17, 2.19, 2.6, 2.61, 2.61, 2.67, 2.67, 2.75]}, "next_atom_beyond_those_A": 3.27, "Voronoi_volume_A3": 13.2, "from_the_nearest_Mo_site_A": 1.36, "Bader_charge_e": -0.67}, "host_atoms_well_off_their_sites": 1, "over_the_lowest_form_eV": {"r²SCAN": 0.92}}, {"form": "E", "Cu": {"height_A": 1.27, "neighbours_A": {"Mo": [2.21, 2.24, 2.31, 2.35, 2.53, 2.62]}, "next_atom_beyond_those_A": 2.95, "Voronoi_volume_A3": 12.4, "from_the_nearest_Mo_site_A": 1.47, "Bader_charge_e": -0.77}, "host_atoms_well_off_their_sites": 1, "over_the_lowest_form_eV": {"r²SCAN": 1.14}}], "lowest_form_over_the_lowest_state_of_Cu_here_eV": {"r²SCAN": 3.42, "PBEsol": 3.5, "RPBE": 3.41}, "main_hops": [{"hop": 1, "between_forms": ["C", "D"], "atoms_that_move_A": [["Cu", 1.63], ["Mo", 0.85]], "Cu_at_the_top": {"height_A": 0.0, "neighbours_A": {"Mo": [2.17, 2.27, 2.38, 2.44]}, "next_atom_beyond_those_A": 2.69, "Voronoi_volume_A3": 13.2, "Bader_charge_e": -0.69}, "top_over_its_two_ends_eV": {"r²SCAN": [0.88, 0.21]}, "top_over_the_lowest_form_eV": {"r²SCAN": 1.13}}, {"hop": 2, "between_forms": ["one that isn't listed", "E"], "atoms_that_move_A": [["Cu", 0.51]], "Cu_at_the_top": {"height_A": 0.82, "neighbours_A": {"Mo": [2.19, 2.23, 2.39, 2.4, 2.52, 2.67]}, "next_atom_beyond_those_A": 2.8, "Voronoi_volume_A3": 12.9, "Bader_charge_e": -0.74}, "top": "Its higher end, as no barrier was found between the two.", "top_over_the_lowest_form_eV": {"r²SCAN": 1.16}}, {"hop": 3, "between_forms": ["D", "one that isn't listed"], "atoms_that_move_A": [["Cu", 1.22]], "Cu_at_the_top": {"height_A": 0.62, "neighbours_A": {"Mo": [2.19, 2.26, 2.29, 2.43, 2.67, 2.67, 2.69]}, "next_atom_beyond_those_A": 3.22, "Voronoi_volume_A3": 13.1, "Bader_charge_e": -0.69}, "top_over_the_lowest_form_eV": {"r²SCAN": 1.21}}, {"hop": 4, "between_forms": ["A", "E"], "atoms_that_move_A": [["Cu", 1.56], ["Mo", 0.93]], "Cu_at_the_top": {"height_A": 1.31, "neighbours_A": {"Mo": [2.2, 2.25, 2.33, 2.41, 2.49, 2.72]}, "next_atom_beyond_those_A": 2.83, "Voronoi_volume_A3": 12.7, "Bader_charge_e": -0.73}, "top_over_its_two_ends_eV": {"r²SCAN": [1.23, 0.09]}, "top_over_the_lowest_form_eV": {"r²SCAN": 1.23}}], "lowest_route_along_[1-10]": {"hops_in_a_repeat": 3, "repeat_A": {"[1-10]": 4.46, "[11-1]": 0.0}, "highest_hop": 1, "migration_barrier_eV": {"r²SCAN": 1.13, "PBEsol": 1.11, "RPBE": 1.02}}, "lowest_route_along_[11-1]": {"hops_in_a_repeat": 5, "repeat_A": {"[1-10]": 0.0, "[11-1]": 2.73}, "highest_hop": 4, "migration_barrier_eV": {"r²SCAN": 1.23, "PBEsol": 1.17, "RPBE": 1.09}}}], "result": {"in the perfect crystal": {"carried_in_r²SCAN_by": "Cu in place of Mo, with one Mo vacancy", "activation_energy_eV": {"r²SCAN": 4.23, "PBEsol": 4.05, "RPBE": 3.81}}, "along [1-10]": {"carried_in_r²SCAN_by": "Cu in place of Mo, with one Mo vacancy", "activation_energy_eV": {"r²SCAN": 4.04, "PBEsol": 3.92, "RPBE": 3.66}}, "along [11-1]": {"carried_in_r²SCAN_by": "Cu in place of Mo, with one Mo vacancy", "activation_energy_eV": {"r²SCAN": 4.01, "PBEsol": 3.92, "RPBE": 3.61}}, "segregation_energy_eV_negative_if_bound": {"r²SCAN": -0.32, "PBEsol": -0.29, "RPBE": -0.28}, "easiest_top_over_the_lowest_state_in_the_perfect_crystal_eV": {"r²SCAN": 3.69, "PBEsol": 3.64, "RPBE": 3.33}, "easiest_direction_less_the_perfect_crystal_eV": {"r²SCAN": -0.22, "PBEsol": -0.13, "RPBE": -0.2}, "agreement": "The methods agree on the sign. In r²SCAN, PBEsol and RPBE the activation energy is lower along the boundary. They span 0.09 eV, or 41% of the largest.", "with_the_segregation_energy_counted": {"about": "That difference plus the segregation energy is the change in the activation energy of the flux of Cu, while it's dilute and in equilibrium with the perfect crystal. A strongly bound one soon fills its sites, and then gains less.", "easiest_direction_less_the_perfect_crystal_eV": {"r²SCAN": -0.54, "PBEsol": -0.42, "RPBE": -0.47}, "agreement": "The methods agree on the sign. In r²SCAN, PBEsol and RPBE that flux has a lower activation energy along the boundary. They span 0.12 eV, or 22% of the largest."}, "log10_rates": {"about": "The common logarithm of (kT/h) exp(−E/kT), per second, with that activation energy as E. The prefactor is assumed, and entropies and correlation are left out, so it may be off by a few powers of ten.", "at_100_C": {"easiest direction": {"r²SCAN": -41.3, "PBEsol": -40.1, "RPBE": -35.9, "spread": 5.4}, "perfect crystal": {"r²SCAN": -44.2, "PBEsol": -41.8, "RPBE": -38.6, "spread": 5.6}}, "at_400_C": {"easiest direction": {"r²SCAN": -16.9, "PBEsol": -16.2, "RPBE": -13.9, "spread": 3.0}, "perfect crystal": {"r²SCAN": -18.5, "PBEsol": -17.2, "RPBE": -15.4, "spread": 3.1}}}}, "structures": {"of": "Cu in place of Mo, with one Mo vacancy, at the boundary, relaxed in r²SCAN", "cell_A": [[8.9117, 0.0, 0.0], [4.4559, 8.186, 0.0], [0.0, 0.0, 25.8702]], "boundary_at_z_A": 12.94, "symbols": "Mo Mo Mo Mo Mo Mo Mo Mo Mo Mo Mo Mo Mo Mo Mo Mo Mo Mo Mo Mo Mo Mo Mo Mo Mo Mo Mo Mo Mo Mo Mo Mo Mo Mo Mo Mo Mo Mo Mo Mo Mo Mo Mo Mo Mo Mo Mo Mo Mo Mo Mo Mo Mo Mo Mo Mo Mo Mo Mo Mo Mo Mo Mo Mo Mo Mo Mo Mo Mo Mo Mo Mo Mo Mo Mo Mo Mo Mo Mo Mo Mo Mo Mo Mo Mo Mo Mo Mo Mo Mo Mo Mo Mo Mo Mo Mo Mo Mo Mo Mo Mo Mo Mo Mo Mo Mo Mo Mo Mo Mo Mo Mo Mo Mo Mo Mo Mo Mo Cu", "lowest_form_A": [[2.23, 0.47, 0.0], [0.0, 2.27, 1.36], [0.0, 2.27, 24.51], [6.68, 0.47, 0.0], [4.46, 2.27, 1.36], [4.46, 2.27, 24.51], [6.68, 3.2, 0.0], [4.46, 5.0, 1.36], [4.46, 5.0, 24.51], [6.68, 5.92, 0.0], [4.46, 7.73, 1.36], [4.46, 7.73, 24.51], [11.14, 3.2, 0.0], [8.91, 5.0, 1.36], [8.91, 5.0, 24.51], [11.14, 5.92, 0.0], [8.91, 7.73, 1.36], [8.91, 7.73, 24.51], [2.23, 1.37, 2.62], [-0.0, 0.45, 3.91], [2.22, 2.28, 5.2], [-0.0, 1.38, 6.51], [2.23, 0.47, 7.78], [-0.01, 2.27, 9.13], [2.23, 1.37, 10.33], [2.18, 2.25, 12.88], [-0.01, 0.46, 14.21], [2.2, 1.37, 15.51], [-0.0, 2.27, 16.77], [2.22, 0.46, 18.08], [-0.0, 1.37, 19.38], [2.22, 2.27, 20.68], [-0.0, 0.45, 21.96], [2.23, 1.37, 23.25], [6.68, 1.37, 2.62], [4.45, 0.45, 3.91], [6.68, 2.28, 5.2], [4.45, 1.37, 6.49], [6.68, 0.47, 7.78], [4.45, 2.29, 9.05], [6.66, 1.37, 10.33], [4.45, 0.41, 11.57], [6.71, 2.25, 12.88], [4.45, 0.49, 14.26], [6.69, 1.37, 15.51], [4.45, 2.29, 16.8], [6.68, 0.46, 18.08], [4.45, 1.37, 19.38], [6.68, 2.27, 20.68], [4.45, 0.45, 21.96], [6.68, 1.37, 23.25], [6.68, 4.1, 2.62], [4.45, 3.18, 3.91], [6.68, 5.01, 5.2], [4.45, 4.1, 6.5], [6.69, 3.2, 7.79], [4.45, 5.01, 9.07], [6.69, 4.08, 10.35], [4.45, 3.19, 11.59], [6.66, 4.99, 12.91], [4.45, 3.18, 14.27], [6.7, 4.08, 15.52], [4.45, 5.01, 16.8], [6.68, 3.19, 18.08], [4.45, 4.1, 19.38], [6.68, 5.0, 20.67], [4.45, 3.18, 21.96], [6.68, 4.1, 23.25], [6.68, 6.83, 2.62], [4.45, 5.91, 3.91], [6.68, 7.74, 5.2], [4.45, 6.82, 6.49], [6.69, 5.93, 7.78], [4.45, 7.76, 9.07], [6.64, 6.83, 10.35], [4.45, 5.95, 11.58], [6.65, 7.72, 12.93], [4.45, 5.9, 14.29], [6.68, 6.83, 15.51], [4.45, 7.74, 16.81], [6.68, 5.92, 18.09], [4.45, 6.83, 19.38], [6.68, 7.73, 20.68], [4.45, 5.9, 21.96], [6.68, 6.83, 23.25], [11.14, 4.1, 2.62], [8.91, 3.18, 3.92], [11.14, 5.01, 5.19], [8.91, 4.09, 6.5], [11.13, 3.2, 7.79], [8.91, 5.0, 9.11], [11.13, 4.08, 10.35], [11.14, 4.99, 12.91], [8.9, 3.22, 14.15], [11.11, 4.09, 15.52], [8.91, 5.01, 16.78], [11.13, 3.19, 18.08], [8.91, 4.09, 19.37], [11.14, 5.0, 20.68], [8.91, 3.18, 21.96], [11.14, 4.1, 23.25], [11.14, 6.83, 2.62], [8.91, 5.91, 3.91], [11.14, 7.74, 5.2], [8.91, 6.82, 6.49], [11.13, 5.93, 7.78], [8.91, 7.74, 9.06], [11.17, 6.82, 10.35], [8.9, 5.88, 11.58], [11.16, 7.72, 12.93], [8.9, 5.94, 14.26], [11.13, 6.83, 15.51], [8.91, 7.75, 16.8], [11.13, 5.92, 18.09], [8.91, 6.82, 19.38], [11.14, 7.73, 20.68], [8.91, 5.9, 21.96], [11.14, 6.83, 23.25], [-0.01, 0.7, 11.59]], "top_of_the_easiest_route_A": [[2.23, 0.47, 0.0], [0.0, 2.27, 1.36], [0.0, 2.27, 24.51], [6.68, 0.47, 0.0], [4.46, 2.27, 1.36], [4.46, 2.27, 24.51], [6.68, 3.2, 0.0], [4.46, 5.0, 1.36], [4.46, 5.0, 24.51], [6.68, 5.92, 0.0], [4.46, 7.73, 1.36], [4.46, 7.73, 24.51], [11.14, 3.2, 0.0], [8.91, 5.0, 1.36], [8.91, 5.0, 24.51], [11.14, 5.92, 0.0], [8.91, 7.73, 1.36], [8.91, 7.73, 24.51], [2.23, 1.39, 2.62], [-0.0, 0.47, 3.91], [2.22, 2.31, 5.2], [-0.0, 1.42, 6.49], [2.22, 0.52, 7.79], [-0.01, 2.32, 9.12], [2.22, 1.44, 10.34], [2.24, 2.29, 12.88], [2.25, 1.3, 15.55], [-0.0, 2.2, 16.88], [2.23, 0.4, 18.1], [-0.0, 1.33, 19.39], [2.22, 2.24, 20.68], [-0.0, 0.42, 21.96], [2.23, 1.36, 23.25], [6.68, 1.39, 2.62], [4.45, 0.47, 3.91], [6.68, 2.31, 5.2], [4.45, 1.41, 6.49], [6.68, 0.52, 7.79], [4.45, 2.35, 9.06], [6.68, 1.44, 10.34], [4.45, 0.53, 11.57], [6.66, 2.28, 12.88], [4.45, 0.34, 14.23], [6.65, 1.29, 15.55], [4.45, 2.21, 16.82], [6.67, 0.4, 18.1], [4.45, 1.32, 19.39], [6.68, 2.24, 20.68], [4.45, 0.42, 21.96], [6.68, 1.36, 23.25], [6.68, 4.12, 2.62], [4.45, 3.2, 3.91], [6.68, 5.04, 5.2], [4.45, 4.14, 6.49], [6.69, 3.25, 7.78], [4.45, 5.07, 9.07], [6.68, 4.17, 10.34], [4.45, 3.27, 11.61], [6.67, 5.0, 12.97], [4.45, 3.13, 14.3], [6.7, 4.0, 15.52], [4.45, 4.96, 16.82], [6.67, 3.14, 18.1], [4.45, 4.05, 19.38], [6.68, 4.97, 20.68], [4.45, 3.15, 21.96], [6.68, 4.09, 23.25], [6.68, 6.84, 2.62], [4.45, 5.93, 3.91], [6.68, 7.77, 5.2], [4.45, 6.87, 6.49], [6.68, 5.98, 7.78], [4.45, 7.81, 9.07], [6.64, 6.91, 10.39], [4.45, 6.01, 11.59], [6.6, 7.71, 12.99], [4.45, 5.81, 14.31], [6.66, 6.76, 15.52], [4.45, 7.7, 16.75], [6.68, 5.86, 18.09], [4.45, 6.79, 19.37], [6.68, 7.7, 20.68], [4.45, 5.88, 21.96], [6.68, 6.82, 23.25], [11.14, 4.11, 2.62], [8.91, 3.2, 3.91], [11.14, 5.04, 5.2], [8.91, 4.13, 6.51], [11.13, 3.25, 7.78], [8.91, 5.1, 9.08], [11.12, 4.17, 10.34], [8.9, 3.35, 11.61], [11.13, 5.0, 12.98], [8.91, 2.19, 14.25], [11.11, 3.99, 15.52], [8.91, 4.92, 16.77], [11.15, 3.14, 18.1], [8.91, 4.06, 19.39], [11.14, 4.97, 20.68], [8.91, 3.16, 21.96], [11.14, 4.09, 23.25], [11.14, 6.84, 2.62], [8.91, 5.93, 3.92], [11.14, 7.77, 5.2], [8.91, 6.87, 6.49], [11.14, 5.98, 7.78], [8.91, 7.81, 9.07], [11.17, 6.91, 10.38], [8.9, 6.06, 11.62], [11.21, 7.71, 12.98], [8.9, 5.81, 14.29], [11.16, 6.76, 15.52], [8.91, 7.66, 16.8], [11.14, 5.86, 18.09], [8.91, 6.77, 19.38], [11.14, 7.7, 20.68], [8.91, 5.88, 21.96], [11.14, 6.82, 23.25], [-0.01, 0.65, 11.75]]}, "notes_on_the_results": {"doubts": ["For Cu as an interstitial, or on a site beside an interstitial Mo atom, at the boundary: at its highest point along [11-1] the two sides have sheared by 0.4 Å, which one defect couldn't do to a wide boundary, so that barrier may depend on the cell's width."]}, "run_times": ["search for forms and paths on the learned potential PET-MAD, 42 runs (119 to 129 atoms): 2 to 2,006 s each on 8 vCPUs (AMD EPYC, AMD EPYC 9755, Intel Xeon).", "search for forms and paths on the learned potential PET-MAD, 2 runs (119 to 121 atoms): 661 to 1,669 s each on 16 vCPUs (AMD EPYC, Intel Xeon).", "force constants on the learned potential PET-MAD, from which DFT's optimiser starts, 18 runs (119 to 121 atoms): 27 to 112 s each on 8 vCPUs (AMD EPYC, Intel Xeon).", "r²SCAN relaxations of forms, paths and saddles in the DFT code, 24 runs (119 to 121 atoms): 14 to 210 s each on one H100.", "r²SCAN single point, with a search for lower electronic states, in the DFT code, 32 runs (119 to 129 atoms): 35 to 75 s each on one H100.", "PBEsol stresses of the perfect crystal, for its lattice, in the DFT code (1 atoms): 5 s on 16 vCPUs (AMD EPYC).", "PBEsol single point, with a search for lower electronic states, in the DFT code (120 atoms): 462 s on 16 vCPUs (AMD EPYC 9755).", "RPBE stresses of the perfect crystal, for its lattice, in the DFT code (1 atoms): 4 s on 16 vCPUs (AMD EPYC).", "RPBE single point, with a search for lower electronic states, in the DFT code (120 atoms): 494 s on 16 vCPUs (Intel Xeon 6975P-C).", "PBEsol single point, with a search for lower electronic states, in the DFT code, 15 runs (119 to 129 atoms): 21 to 33 s each on one H100.", "RPBE single point, with a search for lower electronic states, in the DFT code, 15 runs (119 to 129 atoms): 14 to 46 s each on one H100.", "r²SCAN single point, with a search for lower electronic states, in the DFT code (120 atoms): 39 s on one H200.", "r²SCAN relaxations of forms, paths and saddles in the DFT code, 29 runs (127 to 129 atoms): 43 to 10,840 s each on 8 vCPUs (AMD EPYC, AMD EPYC 9755, Intel Xeon, Intel Xeon 6975P-C).", "r²SCAN single point, with a search for lower electronic states, in the DFT code (128 atoms): 265 s on 16 vCPUs (AMD EPYC).", "PBEsol single point, with a search for lower electronic states, in the DFT code (128 atoms): 26 s on one H200.", "RPBE single point, with a search for lower electronic states, in the DFT code (128 atoms): 15 s on one H200."]}